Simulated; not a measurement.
{"material": "amorphous Mg₀.₆Zn₀.₄O₁ on GaN", "family": "amorphous insulators on GaN and silicon carbide", "design": {"channel": "GaN", "host": "Mg", "guest": "Zn", "share": 0.4, "nitrogen": 0}, "what": "one cell of amorphous Mg₀.₆Zn₀.₄O₁", "formula": "Mg41Zn27O68", "method": "Quenched from the melt with the learned potential PET-MAD, which also gave the vibrations, and relaxed with its cell in r²SCAN (our DFT code). The gap with vibrations is from one snapshot, so its difference from the gap at rest is noisy. A gap is at Γ. It passes over one filled level for every 20 anions, and up to as many empty ones that are spread over fewer than ten atoms. The optical permittivity is from r²SCAN in VASP.", "check_against_measurements": {"summary": "Barriers for holes were compared with 18 photoemission values from three groups, mostly of simple oxides on GaN. A change of insulator within one group's values was 0.63 eV off, against 1.03 eV for predicting no change, but among the metal oxides alone it was hardly better than predicting no change. Barriers for electrons failed the same check (1.6 eV off, no better than no change), and oxynitrides, the interface's own dipole and the other properties are unchecked.", "properties": {"barrier for holes": {"bar": "missed, with an error in a change of 0.63 eV, where 0.5 was allowed and predicting no change gives 1.03", "least_change_taken_as_resolved": "0.65 eV"}}, "failed": {"barrier for electrons": "an error in a change of 1.63 eV, against a bar of 0.50 and 1.60 for predicting no change"}}, "caveats": ["The hybrid's gaps of these glasses can miss those of real films by about 2 eV either way. Silica's is 9.9 eV against a measured 8.9 (Afanas'ev and Stesmans, 2000), and MgO's barriers on GaN are 2.3 eV for holes and 0.1 for electrons, against a measured 1.2 and 2.8 (Supardan and colleagues, 2019)."], "caution": "Some of these results are doubtful; see the notes after them.", "quench_ps": 14.1, "partly_crystallised": false, "density_g_cm3": 3.888, "optical_permittivity_zz": 3.348, "gap_ev": {"r2scan": 2.217, "hse06": 3.324, "dielectric_dependent_pbe0": 4.507, "dielectric_dependent_pbe0_with_vibrations": 4.239}, "cations": {"Mg": {"anions_around": 4.585, "median_bond_angstrom": 2.021}, "Zn": {"anions_around": 3.926, "median_bond_angstrom": 1.976}}, "largest_force_left_ev_angstrom": 0.033, "structure_from_learned_potential": {"lattice_angstrom": [[11.835, 0.0, 0.0], [0.0, 11.835, 0.0], [0.0, 0.0, 11.835]], "sites_fractional": [["Mg", 0.1212, 0.9497, 0.8023], ["Zn", 0.0293, 0.1828, 0.8922], ["Mg", 0.7976, 0.1738, 0.4637], ["O", 0.65, 0.8186, 0.912], ["Zn", 0.7209, 0.5531, 0.1235], ["Mg", 0.2411, 0.3346, 0.1992], ["Mg", 0.1884, 0.2001, 0.6889], ["O", 0.6971, 0.3212, 0.8988], ["O", 0.3729, 0.0573, 0.0598], ["O", 0.7255, 0.0003, 0.7259], ["Mg", 0.9174, 0.9281, 0.3777], ["O", 0.9368, 0.2964, 0.4588], ["O", 0.0546, 0.2679, 0.7625], ["Zn", 0.4135, 0.94, 0.9509], ["Mg", 0.1925, 0.0134, 0.2881], ["Mg", 0.8775, 0.4002, 0.3454], ["O", 0.8346, 0.0656, 0.3292], ["Mg", 0.8183, 0.3908, 0.5577], ["Zn", 0.5799, 0.7387, 0.5027], ["O", 0.0717, 0.534, 0.8796], ["Zn", 0.4213, 0.5831, 0.8042], ["Mg", 0.6736, 0.8999, 0.0571], ["O", 0.1583, 0.1691, 0.2301], ["Zn", 0.4383, 0.1522, 0.4132], ["O", 0.9611, 0.4583, 0.6426], ["Mg", 0.9175, 0.6376, 0.294], ["Mg", 0.6854, 0.5071, 0.3896], ["Mg", 0.6783, 0.972, 0.3592], ["O", 0.1205, 0.396, 0.0939], ["Mg", 0.0932, 0.0289, 0.5438], ["O", 0.5803, 0.2086, 0.7253], ["O", 0.3241, 0.5449, 0.4484], ["O", 0.3381, 0.1983, 0.7607], ["O", 0.5748, 0.5771, 0.4997], ["Zn", 0.5877, 0.5205, 0.654], ["O", 0.1571, 0.5944, 0.6416], ["O", 0.0175, 0.5172, 0.3408], ["O", 0.8453, 0.4559, 0.041], ["Zn", 0.4491, 0.5381, 0.2214], ["Mg", 0.5732, 0.2097, 0.8954], ["O", 0.8074, 0.6096, 0.8585], ["Zn", 0.4388, 0.0366, 0.2086], ["O", 0.5809, 0.606, 0.7995], ["Mg", 0.861, 0.1632, 0.202], ["O", 0.1945, 0.893, 0.1673], ["O", 0.1653, 0.1524, 0.9805], ["Mg", 0.462, 0.453, 0.4477], ["Mg", 0.4442, 0.4384, 0.0119], ["O", 0.2078, 0.6807, 0.0464], ["O", 0.8291, 0.5432, 0.479], ["Zn", 0.8518, 0.5627, 0.7092], ["Mg", 0.6253, 0.299, 0.2868], ["O", 0.4381, 0.443, 0.6787], ["O", 0.5435, 0.8531, 0.3977], ["O", 0.619, 0.0636, 0.9748], ["Mg", 0.9711, 0.8129, 0.6282], ["Mg", 0.797, 0.3015, 0.0255], ["Mg", 0.747, 0.9099, 0.5853], ["O", 0.4657, 0.9594, 0.7949], ["Mg", 0.0111, 0.5549, 0.5147], ["Zn", 0.8978, 0.0129, 0.9726], ["Mg", 0.3129, 0.7605, 0.154], ["O", 0.6859, 0.0529, 0.5012], ["Mg", 0.0927, 0.7498, 0.1546], ["O", 0.1894, 0.03, 0.6791], ["O", 0.5969, 0.9553, 0.1977], ["O", 0.7758, 0.8403, 0.4322], ["Mg", 0.6256, 0.9636, 0.8432], ["O", 0.5837, 0.536, 0.0283], ["O", 0.4328, 0.6947, 0.2527], ["Mg", 0.5645, 0.7932, 0.243], ["Zn", 0.8543, 0.7788, 0.1351], ["O", 0.0974, 0.802, 0.732], ["Mg", 0.8724, 0.0662, 0.7058], ["Mg", 0.9759, 0.455, 0.1542], ["O", 0.9356, 0.9693, 0.5852], ["Mg", 0.7217, 0.2879, 0.7407], ["Mg", 0.2033, 0.5166, 0.0108], ["O", 0.6869, 0.7343, 0.1382], ["O", 0.2383, 0.919, 0.9114], ["O", 0.3374, 0.7997, 0.5286], ["Zn", 0.2315, 0.7482, 0.6365], ["O", 0.0887, 0.9528, 0.4001], ["O", 0.9628, 0.6444, 0.1103], ["O", 0.0002, 0.7197, 0.4939], ["O", 0.3422, 0.4529, 0.1393], ["Mg", 0.3519, 0.0409, 0.7077], ["Zn", 0.4153, 0.9327, 0.4694], ["Mg", 0.0903, 0.4333, 0.7415], ["O", 0.5254, 0.1685, 0.2744], ["O", 0.7189, 0.2395, 0.1587], ["O", 0.3285, 0.4935, 0.8993], ["O", 0.4132, 0.297, 0.4855], ["Zn", 0.5659, 0.7003, 0.9937], ["Mg", 0.9275, 0.5732, 0.9613], ["O", 0.9603, 0.7979, 0.2676], ["O", 0.9204, 0.1774, 0.028], ["Zn", 0.2925, 0.5094, 0.6057], ["Mg", 0.7051, 0.7282, 0.782], ["Mg", 0.6883, 0.4919, 0.887], ["Zn", 0.822, 0.702, 0.4973], ["O", 0.8297, 0.733, 0.6627], ["O", 0.9752, 0.0299, 0.8365], ["Zn", 0.0984, 0.6581, 0.7919], ["Zn", 0.9912, 0.2686, 0.608], ["Zn", 0.1834, 0.5297, 0.3414], ["Zn", 0.3231, 0.1825, 0.954], ["O", 0.8326, 0.9294, 0.0804], ["O", 0.6094, 0.8065, 0.6475], ["Zn", 0.4672, 0.8109, 0.7176], ["O", 0.13, 0.1923, 0.5223], ["Zn", 0.2806, 0.7602, 0.9253], ["O", 0.7255, 0.3361, 0.4172], ["Zn", 0.6214, 0.1151, 0.1316], ["Zn", 0.0674, 0.2355, 0.106], ["O", 0.225, 0.3678, 0.6596], ["Mg", 0.0667, 0.2539, 0.3568], ["Mg", 0.3458, 0.3605, 0.8028], ["Zn", 0.2481, 0.31, 0.4944], ["O", 0.5498, 0.4472, 0.3053], ["O", 0.3489, 0.0216, 0.3446], ["Mg", 0.6012, 0.0748, 0.6342], ["O", 0.7258, 0.4435, 0.6875], ["O", 0.1962, 0.3663, 0.3529], ["Mg", 0.4505, 0.2576, 0.6409], ["O", 0.4383, 0.2918, 0.9423], ["Mg", 0.2121, 0.0048, 0.0497], ["O", 0.4273, 0.791, 0.025], ["Mg", 0.3429, 0.6999, 0.3947], ["O", 0.9511, 0.3015, 0.2304], ["O", 0.4431, 0.0692, 0.5691], ["O", 0.8318, 0.2171, 0.6403], ["O", 0.1999, 0.694, 0.2974], ["O", 0.3411, 0.7241, 0.7716], ["O", 0.794, 0.5274, 0.2623], ["Zn", 0.0989, 0.7907, 0.3838]]}, "structure_after_r2scan": {"lattice_angstrom": [[11.891, -0.048, 0.034], [-0.048, 11.473, 0.099], [0.034, 0.099, 12.053]], "sites_fractional": [["Mg", 0.1122, 0.9491, 0.7997], ["Zn", 0.0359, 0.1851, 0.8941], ["Mg", 0.7991, 0.1707, 0.4712], ["O", 0.6653, 0.8181, 0.9232], ["Zn", 0.7211, 0.5586, 0.1276], ["Mg", 0.2369, 0.3351, 0.1972], ["Mg", 0.1916, 0.1943, 0.6822], ["O", 0.7058, 0.3063, 0.8948], ["O", 0.3773, 0.0677, 0.0675], ["O", 0.7387, 0.9829, 0.7321], ["Mg", 0.9141, 0.9206, 0.367], ["O", 0.9398, 0.2875, 0.4596], ["O", 0.0574, 0.2597, 0.7562], ["Zn", 0.4491, 0.9594, 0.9675], ["Mg", 0.1885, 0.0179, 0.2795], ["Mg", 0.8856, 0.3993, 0.3513], ["O", 0.8265, 0.0649, 0.3332], ["Mg", 0.8176, 0.3893, 0.5586], ["Zn", 0.5799, 0.7508, 0.5016], ["O", 0.0689, 0.5243, 0.8741], ["Zn", 0.4046, 0.5934, 0.794], ["Mg", 0.6797, 0.8825, 0.0715], ["O", 0.1535, 0.1769, 0.2281], ["Zn", 0.441, 0.1499, 0.4211], ["O", 0.959, 0.4555, 0.6427], ["Mg", 0.921, 0.6423, 0.3364], ["Mg", 0.6929, 0.5068, 0.3856], ["Mg", 0.6671, 0.0004, 0.3574], ["O", 0.1145, 0.4118, 0.1011], ["Mg", 0.0931, 0.0272, 0.5357], ["O", 0.5804, 0.1856, 0.7282], ["O", 0.3363, 0.5538, 0.4469], ["O", 0.3333, 0.1894, 0.7663], ["O", 0.5917, 0.5824, 0.5008], ["Zn", 0.5889, 0.5357, 0.6605], ["O", 0.1518, 0.5943, 0.6388], ["O", 0.0263, 0.5155, 0.3572], ["O", 0.8329, 0.4579, 0.0343], ["Zn", 0.4481, 0.522, 0.2232], ["Mg", 0.5715, 0.205, 0.8924], ["O", 0.8076, 0.6075, 0.8547], ["Zn", 0.4375, 0.037, 0.2167], ["O", 0.5641, 0.6512, 0.7883], ["Mg", 0.8622, 0.1623, 0.207], ["O", 0.1994, 0.8976, 0.1582], ["O", 0.1684, 0.1663, 0.9858], ["Mg", 0.472, 0.4572, 0.4571], ["Mg", 0.443, 0.443, 0.0027], ["O", 0.208, 0.689, 0.0314], ["O", 0.8348, 0.5431, 0.4725], ["Zn", 0.8501, 0.5563, 0.7108], ["Mg", 0.6329, 0.2927, 0.2931], ["O", 0.436, 0.4705, 0.6793], ["O", 0.487, 0.8261, 0.3968], ["O", 0.6078, 0.0586, 0.9828], ["Mg", 0.9673, 0.8098, 0.6223], ["Mg", 0.7987, 0.2925, 0.0254], ["Mg", 0.7549, 0.9174, 0.5785], ["O", 0.4833, 0.9602, 0.8043], ["Mg", 0.0192, 0.5577, 0.5222], ["Zn", 0.9015, 0.0099, 0.9801], ["Mg", 0.3156, 0.7567, 0.1396], ["O", 0.6773, 0.0554, 0.5094], ["Mg", 0.0946, 0.7492, 0.1568], ["O", 0.1837, 0.0206, 0.6728], ["O", 0.5918, 0.9455, 0.2014], ["O", 0.7536, 0.8342, 0.428], ["Mg", 0.6433, 0.9678, 0.8541], ["O", 0.589, 0.534, 0.0157], ["O", 0.4326, 0.6846, 0.232], ["Mg", 0.5647, 0.7818, 0.2537], ["Zn", 0.86, 0.7673, 0.1428], ["O", 0.0846, 0.8005, 0.7327], ["Mg", 0.8772, 0.0649, 0.7108], ["Mg", 0.9633, 0.471, 0.1571], ["O", 0.932, 0.9714, 0.5826], ["Mg", 0.7149, 0.2795, 0.7352], ["Mg", 0.1928, 0.5212, 0.9989], ["O", 0.692, 0.7274, 0.1541], ["O", 0.2474, 0.9435, 0.8915], ["O", 0.265, 0.8108, 0.4917], ["Zn", 0.2221, 0.7585, 0.6338], ["O", 0.0798, 0.9608, 0.3895], ["O", 0.9698, 0.647, 0.0932], ["O", 0.9928, 0.7246, 0.4855], ["O", 0.3549, 0.4315, 0.1348], ["Mg", 0.336, 0.0156, 0.7433], ["Zn", 0.3808, 0.9328, 0.4764], ["Mg", 0.0933, 0.4294, 0.7355], ["O", 0.5509, 0.1437, 0.3001], ["O", 0.7186, 0.2358, 0.1591], ["O", 0.3227, 0.4953, 0.8946], ["O", 0.422, 0.2941, 0.4991], ["Zn", 0.5584, 0.6957, 0.9721], ["Mg", 0.9297, 0.5736, 0.955], ["O", 0.9615, 0.7918, 0.266], ["O", 0.9248, 0.178, 0.03], ["Zn", 0.2921, 0.5178, 0.5975], ["Mg", 0.7198, 0.7396, 0.7899], ["Mg", 0.7091, 0.4783, 0.9086], ["Zn", 0.7981, 0.697, 0.5072], ["O", 0.8242, 0.7317, 0.6607], ["O", 0.9741, 0.029, 0.8441], ["Zn", 0.0995, 0.6541, 0.7904], ["Zn", 0.993, 0.2658, 0.6063], ["Zn", 0.1895, 0.5333, 0.3407], ["Zn", 0.3237, 0.1947, 0.9523], ["O", 0.8343, 0.9304, 0.0911], ["O", 0.5992, 0.8425, 0.6285], ["Zn", 0.4881, 0.805, 0.7379], ["O", 0.1359, 0.1943, 0.5202], ["Zn", 0.2846, 0.779, 0.9157], ["O", 0.7309, 0.3343, 0.4187], ["Zn", 0.6251, 0.1061, 0.135], ["Zn", 0.0624, 0.2459, 0.1078], ["O", 0.2319, 0.3682, 0.6572], ["Mg", 0.0724, 0.2579, 0.3587], ["Mg", 0.3511, 0.3636, 0.7899], ["Zn", 0.257, 0.3111, 0.4934], ["O", 0.5554, 0.4438, 0.312], ["O", 0.341, 0.0353, 0.3454], ["Mg", 0.5863, 0.0311, 0.6441], ["O", 0.7202, 0.4439, 0.6854], ["O", 0.2094, 0.3673, 0.3521], ["Mg", 0.4474, 0.2139, 0.6428], ["O", 0.4444, 0.2983, 0.9267], ["Mg", 0.2207, 0.0098, 0.0398], ["O", 0.4287, 0.7948, 0.0096], ["Mg", 0.351, 0.7115, 0.3793], ["O", 0.9493, 0.3054, 0.2319], ["O", 0.4275, 0.0521, 0.5815], ["O", 0.8323, 0.2175, 0.6413], ["O", 0.2027, 0.6947, 0.2857], ["O", 0.3326, 0.7432, 0.7573], ["O", 0.81, 0.5274, 0.2591], ["Zn", 0.1194, 0.795, 0.3944]]}, "notes_on_the_results": {"known_limit": "Against 12 measured cases on GaN and SiC, ten of this method's conduction edges were within about 0.8 eV, as often high as low. MgO's was about 3 eV too low, and that of an oxide of Al and Ti 1.5 eV too high. So a change in the barrier for electrons between insulators was no better than predicting none. "}, "run_times": ["r²SCAN and HSE06 on the channel's crystal in our DFT code (4 atoms): 11 s on 16 vCPUs (Intel Xeon).", "melt, quench and vibrations of the glass with PET-MAD, 6 runs (136 atoms): 2,930 to 3,295 s each on 4 vCPUs (AMD EPYC).", "r²SCAN relaxation of the glass in our DFT code, 6 runs (136 atoms): 118 to 1,171 s each on 16 vCPUs (AMD EPYC, Intel Xeon).", "levels of the glass in our DFT code, once with HSE06 and twice with dielectric-dependent PBE0, 6 runs (136 atoms): 451 to 998 s each on 16 vCPUs (AMD EPYC, Intel Xeon).", "melt and quench of the insulator on the channel with PET-MAD, 10 runs (317 atoms): 725 to 1,928 s each on 16 vCPUs (AMD EPYC, Intel Xeon).", "r²SCAN relaxation of the stack in our DFT code, 10 runs (407 atoms): 413 to 1,009 s each on 16 vCPUs (AMD EPYC, Intel Xeon)."]}